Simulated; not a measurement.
{"formula": "Au", "space_group": "Fm-3m", "property": "relaxed structure and ground state", "method": {"name": "rev-vdW-DF2", "program": "VASP 6.6.1", "in_general": "The crystal is relaxed with density functional theory in VASP, a plane-wave PAW code, using rev-vdW-DF2, a nonlocal van der Waals functional, with spin. DFT starts from a learned potential's guess (PET-MAD or PET-OMat) where that lies near the starting structure, and from the starting structure too where the guess goes far. A few collinear magnetic orders are tried wherever a moment survives, and the relaxation keeps the starting symmetry unless such an order lowers it. All this is at 0 K, for perfectly ordered crystals, without zero-point energy, spin–orbit coupling or a Hubbard U. VASP gives the energies, forces and stresses, and our own optimiser moves the atoms and the cell, with the stress corrected for the finite cutoff."}, "values": {"volume_Å3_per_atom": 17.57, "density_g_per_cm3": 18.61, "formation_energy_eV_per_atom": 0.0, "band_gap_eV": 0.0, "magnetic_order": "none"}, "structure": {"cell": {"a": 4.127}, "sites": [["Au", "4a", 0, 0, 0]], "relaxed_in": "rev-vdW-DF2", "starting_structure": "a measured one from the Crystallography Open Database", "before_relaxation": {"space_group": "Fm-3m", "cell": {"a": 4.072}, "sites": [["Au", "4a", 0, 0, 0]]}}, "measured": ["Measured at 293 K: a = 4.072 Å (Suh et al., Journal of Materials Science, 1988; COD 9013035). The relaxed volume is 4.1% larger."], "notes_on_the_results": {"notes": ["Relaxed Au: space group Fm-3m, 1 atom in the primitive cell, 17.57 Å³ per atom, 18.61 g/cm³", "Neighbours: Au has 12 Au at 2.92 Å [cuboctahedron].", "Formation energy: 0.000 eV per atom, from fcc Au (space group Fm-3m).", "Magnetism: no moments. No lower state came from starting with parallel spins.", "Band gap (rev-vdW-DF2): none, so it is a metal. The density of states at the Fermi level, averaged over about 0.1 eV, is 0.28 per eV per atom."]}, "run_times": {"this_calculation": ["VASP, rev-vdW-DF2 single point, 3 runs (1 atom, light settings): from 9 s (13×13×13 k-mesh) to 15 s (13×13×13 k-mesh, spin-polarised) on 16 vCPUs, summing to 35 s.", "The learned potential PET-OMat, finite-difference Hessian to precondition DFT's relaxation, 2 runs (1 atom): 7 to 10 s each on 4 vCPUs (AMD EPYC).", "VASP, rev-vdW-DF2 relaxation, 2 runs (1 atom, 3 steps): 29 s (14×14×14 k-mesh) and 37 s (18×18×18 k-mesh) on 16 vCPUs (Intel Xeon).", "VASP, rev-vdW-DF2 single point with band energies (1 atom, 14×14×14 k-mesh, bands at 199 k-points): 17 s on 16 vCPUs (Intel Xeon).", "Together these used 33 vCPU-minutes."]}}